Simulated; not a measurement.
{"formula": "SrMg4Au", "space_group": "Pmma", "property": "surface energy and work function", "of": {"face": "(0 0 1)", "termination": "Sr, with 2 Mg at 0.88 Å beneath it as cut"}, "method": {"name": "r²SCAN on a slab", "program": "dft", "known_error": "In our r²SCAN tests, work functions were 0.2 eV too low on average and up to 0.7 (37 faces of 16 crystals), and five elements' mean surface energies within 21% of measurement; compounds' are untested."}, "notes": ["The surface stress is rough: in our test on one face of a metal, it went from 0.8 to 1.9 N/m with the mesh and the thickness.", "The cut breaks 20.6 Sr–Mg (3.65 Å), 5.2 Mg–Mg (3.50 Å) and 5.2 Sr–Au (3.19 Å) bonds per nm², for the two new faces together.", "The slab is bare and stoichiometric. A learned potential (PET-OMat) chose its cut and starting positions, from which r²SCAN relaxed it. A reconstruction may have been missed, and no other thickness was tried.", "The values leave out spin–orbit coupling."], "structure": {"cell": {"a": 8.865, "b": 4.379, "c": 7.896}, "sites": [["Sr", "2e", 0.25, 0, 0.4027], ["Mg", "2a", 0, 0, 0], ["Mg", "2f", 0.25, 0.5, 0.0429], ["Mg", "4j", 0.0662, 0.5, 0.7087], ["Au", "2e", 0.25, 0, 0.8066]], "relaxed_in": "r²SCAN", "starting_structure": "a calculated one from the Alexandria database", "slab": {"atoms": 24, "thickness_A": 15.8, "surface_cell": {"a": 4.38, "b": 8.86, "gamma": 90.0}}}, "values": {"surface_energy_J_per_m2": 0.67, "work_function_eV": 2.68, "tensile_surface_stress_averaged_over_directions_N_per_m": 0.4, "outer_atoms_move_out_from_slab_middle_A": {"Sr": -0.07}}, "ground_state": {"method": "r²SCAN", "program": "dft", "energy_above_hull_meV_per_atom": 11, "magnetic_order": "none"}, "run_times": {"this_property": ["The learned potential PET-OMat, first guess at the structure, which DFT may not use (12 atoms): 12 s on 4 vCPUs (AMD EPYC).", "The learned potential PET-OMat, screening and relaxations of candidate slabs, 3 runs (at most 112 atoms): from 52 s (1 face) to 4.6 min (13 faces) on 16 vCPUs (AMD EPYC), summing to 6.4 min.", "r²SCAN relaxation in a fixed cell, 6 runs (cell with vacuum, 4 steps): from 35 s (24 atoms, 45 k-points) to 93 s (48 atoms, 18 k-points) on 16 vCPUs, summing to 6.5 min.", "r²SCAN single point, 11 runs: from 13 s (12 atoms, 728 k-points) to 3.5 min (48 atoms, 52 k-points, cell with vacuum) on 16 vCPUs, summing to 10 min.", "Together these used 6.2 vCPU-hours.", "These runs were for 6 cuts of its faces together."]}}